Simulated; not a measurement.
{"formula": "Ba2PtAgZn", "space_group": "P2_1/m", "property": "optical response and colour of a metal", "method": {"name": "r²SCAN", "program": "dft", "known_error": "In our tests on 21 metals, its reflectance near 633 nm missed the measured one by 4 percentage points in the median, but by 19 to 28 in copper, TiN and AuAl₂, and in an earlier test by 38 in VN."}, "notes": ["The spectrum is that of independent particles, without local fields or spin–orbit coupling. The free electrons' damping isn't calculated, but taken as 0.1 eV. The transitions between bands are smeared by 0.1 eV, and their lifetimes, which would smooth peaks and dips, are left out.", "A reflectance is a flat surface's at normal incidence, and the colour is that of its mirror reflection in daylight. They and ε are means over polarisations. The film is free-standing and has that mean ε, and the sunlight is AM1.5G. The sphere is far smaller than the wavelength, and a value for a range is a mean over photon energy.", "r²SCAN puts the filled d bands of Ag too high, so any transitions from them begin too low, in a true metal by some tenths of an eV.", "The lowest plasmon is taken as the first energy at which ε₁ rises through zero with an ε₂ under 2, or under 5 if that zero is sharp. The strongest peak of energy loss can lie far higher. Over 8 eV ε₁ often grazes zero, so the plasmon can be many eV wide, and another zero could have counted. Its energy hasn't been tested against measurement."], "values": {"unscreened_plasma_energy_of_free_electrons_eV": 2.64, "least_unscreened_plasma_energy_over_polarisations_eV": 1.93, "polarisation_of_plasmon_and_onset": "in the direction in which the crystal conducts best", "lowest_plasmon_eV": 8.36, "interband_onset_eV": null, "reflectance_percent": {"450 nm": 43, "550 nm": 45, "633 nm": 48, "650 nm": 50}, "permittivity_at_633_nm": {"ε1": -2.3, "ε2": 10}, "interband_ε2": {"0.5 eV": 52, "0.75 eV": 37, "1 eV": 27, "1.25 eV": 19, "1.5 eV": 19, "2 eV": 10, "3 eV": 7.8, "5 eV": 3.6}, "plasmonic_quality_−ε1/ε2_at_633_nm": 0.22, "colour_CIELAB": {"L*": 73, "a*": 1, "b*": 2, "C*": 3}, "sunlight_absorbed_by_an_opaque_piece_percent": 47, "daylight_through_a_10_nm_film_percent": 40, "width_of_hyperbolic_range_eV": 0.0, "absorption_of_a_small_sphere_in_water_um2_per_um3": {"400 to 700 nm": 25, "700 to 1350 nm": 7.5}, "mean_interband_ε2_from_800_to_2500_nm": 29}, "structure": {"cell": {"a": 8.25, "b": 4.671, "c": 8.606, "beta": 113.26}, "sites": [["Ba", "2e", 0.074, 0.25, 0.2258], ["Ba", "2e", 0.6444, 0.25, 0.3364], ["Pt", "2e", 0.0749, 0.25, 0.6134], ["Ag", "2e", 0.6462, 0.25, 0.9181], ["Zn", "2e", 0.2924, 0.25, 0.9215]], "relaxed_in": "r²SCAN", "starting_structure": "a calculated one from the Alexandria database"}, "ground_state": {"method": "r²SCAN", "program": "dft", "energy_above_hull_meV_per_atom": 63, "magnetic_order": "none"}, "notes_on_the_results": {"notes": ["The free electrons' plasma energy is 2.64 eV (3.2 along b, 2.7 at 40° from c and 1.9 at 17° from a). The plasmon is given for light polarised in the direction in which the crystal conducts best. That polarisation's ε₁ first rises through zero at 6.79 eV, but with an ε₂ of 2.2 that is too damped to count as a plasmon. With such a loss a zero counts only if its width is under a fifth of its energy, and this one's width is 3.83 eV. The lowest zero that is sharp, or has little loss, is the plasmon at 8.36 eV.", "For light polarised in the direction in which the crystal conducts best, the ε₂ of the transitions between bands is already over 1 at 0.3 eV, the lowest energy that is looked at, so no onset is given. A clear window, in which it stays under 1 just above the plasmon, is looked for only where the plasmon lies under 5 eV.", "At 633 nm, depending on the polarisation, the reflectance runs from 43 to 53%, a contrast of 10 points.", "The absorption of a small sphere of it in water has no strong, clear peak between 0.5 and 5 eV, but rises to 101 μm² per μm³ by 5 eV. The sphere's plasmon needs ε₁ near −3.5 and a small ε₂.", "From 2.05 eV to 4.13 eV, ε₁ is negative for one polarisation and positive for another, and that is the widest of several such stretches. But to count as hyperbolic it has to be larger in size than ε₂ in both, and no such range is 0.05 eV wide. Within that stretch it comes nearest at 3.16 eV, where ε is −3.4 + 7.8i along b and 2.7 + 7.1i at 19° from a."]}, "run_times": {"this_property": ["r²SCAN single point with independent-particle optics (10 atoms, 200 k-points, 100-point k-mesh for the optics, 183 bands, k·p interpolation between the k-points): 55 s on 16 vCPUs (AMD EPYC)."]}}